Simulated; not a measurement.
{"formula": "Cu5Cr2O10", "space_group": "P-1", "property": "magnetic ground state among collinear orders", "method": {"name": "r²SCAN+U (U = 1 eV on Cr)", "program": "dft", "known_error": "On oxides and halides with a U in our tests, it told rightly whether a magnet has a net moment or is an antiferromagnet in 158 of 184, missed measured ordered moments by 0.3 μB on average, and gave an order to 10 of 11 that really have none. Its competing phases and elements may have used one too. Put on one zero, their energies agreed within 0.13 meV per atom in nine of ten, but about one magnetic run in fifty ended in another state."}, "notes": ["The moments are spins alone, and a site's is that within a sphere whose radius is about 0.4 of its atom's shortest bond.", "A label such as Cu1 counts that element's sites, in the structure's order.", "r²SCAN binds monovalent Cu in oxides too weakly against divalent Cu and the metal, by about 0.1 eV for each Cu atom in our test against measurement. So it makes Cu₂O unstable against CuO and Cu, though the real one is stable."], "caution": "Some of these results are doubtful; see the notes after them.", "values": {"magnetic_order": "ferrimagnetic", "kind_of_order_is_decided_in_this_method": true, "net_moment_μB_per_formula_unit": 3.0, "magnetisation_T": 0.17, "site_moments_μB": {"Cu1": 0.51, "Cu2": 0.48, "Cu3": 0.55, "Cr": -0.37, "O1": 0.07, "O2": 0.07, "O3": 0.11, "O4": 0.32, "O5": 0.1}, "spin_polarisation_at_fermi_level_percent": -100, "whole_band_gap_of_the_insulating_spin_eV": 1.22, "list_of_orders": [{"order": "the ground state's order (spins opposed in none of the Cu3–Cu3 pairs at 2.90 Å, none at 2.94 Å, all of the Cr–Cu3 pairs at 3.05 Å, none of the Cu2–Cu2 pairs at 3.07 Å, all of the Cr–Cu2 pairs at 3.46 Å and all of the Cr–Cu3 pairs at 3.52 Å)", "energy_meV_per_magnetic_atom": 0}, {"order": "spins opposed in none of the Cu3–Cu3 pairs at 2.90 Å, none at 2.94 Å, all of the Cr–Cu3 pairs at 3.05 Å, all of the Cu2–Cu2 pairs at 3.07 Å, none of the Cr–Cu2 pairs at 3.46 Å and all of the Cr–Cu3 pairs at 3.52 Å", "energy_meV_per_magnetic_atom": 0.8}, {"order": "spins opposed in all of the Cu3–Cu3 pairs at 2.90 Å, none at 2.94 Å, none of the Cr–Cu3 pairs at 3.05 Å, all of the Cu2–Cu2 pairs at 3.07 Å, none of the Cr–Cu2 pairs at 3.46 Å and all of the Cr–Cu3 pairs at 3.52 Å", "energy_meV_per_magnetic_atom": 7.9}]}, "structure": {"cell": {"a": 5.29, "b": 5.321, "c": 7.823, "alpha": 91.2, "beta": 97.39, "gamma": 111.33}, "sites": [["Cu", "1a", 0, 0, 0], ["Cu", "2i", 0.2365, 0.1223, 0.6495], ["Cu", "2i", 0.4083, 0.7171, 0.9394], ["Cr", "2i", 0.1466, 0.4663, 0.2902], ["O", "2i", 0.1016, 0.205, 0.4152], ["O", "2i", 0.1422, 0.4701, 0.7593], ["O", "2i", 0.2469, 0.3867, 0.1037], ["O", "2i", 0.3068, 0.031, 0.8878], ["O", "2i", 0.3905, 0.7364, 0.3874]], "relaxed_in": "r²SCAN+U (U = 1 eV on Cr)", "starting_structure": "a calculated one from the Open Quantum Materials Database"}, "ground_state": {"method": "r²SCAN+U", "program": "dft", "energy_above_hull_meV_per_atom": 67}, "notes_on_the_results": {"notes": ["By their coarse meshes of k-points, the list's energies can be several meV off.", "The polarisation is averaged over about 0.1 eV, and is negative since it favours the minority spin.", "Spins are parallel out to 2.94 Å, and opposed in all of the Cr–Cu3 pairs at 3.05 Å and in none of the Cu2–Cu2 pairs at 3.07 Å. The pairs that O bridges at over 140° are Cr–O–Cu at 3.46 Å (140°), all opposed.", "This is the lowest state found from 53 collinear starts. The list's distances and energies, per Cu or Cr atom, are from rougher runs with fewer k-points, on the structure relaxed from parallel spins. Some spins of a parallel start turned over by themselves, so there is no relaxed parallel state to compare with. The list leaves out further states, from +9.0 up.", "The electrons with a U may settle in several states, and this is the lowest that a search found in this cell.", "It is a half-metal, with its gap in the majority spin.", "The crystal comes out as a metal with its U, which suits insulators: a U favours moments, and an order of charges or orbitals that would open a gap can be missed."]}}